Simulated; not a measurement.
{"formula": "W2Ir5Pd", "space_group": "Amm2", "property": "orbital make-up of the electronic states", "method": {"name": "r²SCAN, with Löwdin's projections of the states", "program": "our DFT code", "known_error": "In our tests on 61 crystals, our DFT code and VASP agreed within 0.05 eV on a centre and 1 point on a share nine times in ten, but another choice of orbitals often changes a share by 10 to 60% of itself, and typically moves a centre by 0.1 eV, or by 0.3 for an early metal's d and 0.7 for a metal's p."}, "notes": ["Our DFT code projects the states on free atoms' orbitals, made orthogonal by Löwdin's method, and our own script averages over energy, so counts and shares are approximate.", "A shell's centre is the mean energy of the middle 80% of its filled states, over all its element's atoms, and its marks are the means around their 10% and 90% points. Its count includes its share of the bonds, so a formally empty shell has one too.", "Energies are from the Fermi level, and states are counted down to −12 eV, or −17 for W 5d. A shell may have gaps between its marks, so its centre is a mean and needn't be a level. Weight in a distant band can pull a mark far out, and the centre too.", "Densities of states are of both spins, and are converged to about 5%, except beside narrow peaks and in dips. Those at the Fermi level are averaged over about 0.1 eV, so beside a steep edge they take in its tail.", "The rest of the states lies in shells that aren't named, such as most elements' outer s, or in no orbital, as between the atoms. Most metals' empty p shells aren't projected on, so their neighbours' counts and shares take in part of that weight.", "These states are calculated without spin–orbit coupling, which would split Ir 5d and W 5d."], "structure": {"cell": {"a": 4.403, "b": 5.528, "c": 9.535}, "sites": [["W", "2a", 0, 0, 0], ["W", "2b", 0.5, 0, 0.3291], ["Ir", "2a", 0, 0, 0.5005], ["Ir", "4d", 0, 0.2483, 0.2499], ["Ir", "4e", 0.5, 0.2467, 0.5793], ["Pd", "2b", 0.5, 0, 0.8328]], "relaxed_in": "r²SCAN", "starting_structure": "a calculated one from the Open Quantum Materials Database"}, "values": {"filled_shells": {"W 5d": {"electrons_per_atom": 4.8, "centre_eV": -3.96, "lower_mark_eV": -7.0, "upper_mark_eV": -1.2}, "Ir 5d": {"electrons_per_atom": 7.9, "centre_eV": -4.04, "lower_mark_eV": -6.8, "upper_mark_eV": -1.3}, "Pd 4d": {"electrons_per_atom": 9.1, "centre_eV": -4.4, "lower_mark_eV": -6.7, "upper_mark_eV": -1.8}}, "states_at_the_fermi_level_per_eV_per_atom": 0.56, "mean_states_per_eV_per_atom_in_ranges_from_the_fermi_level": {"−1.5 to 0 eV": 0.54, "−0.3 to 0 eV": 0.58, "0 to 0.3 eV": 0.58, "0 to 1.5 eV": 0.87}, "shares_at_the_fermi_level_percent": {"Ir 5d": 61, "W 5d": 23, "Pd 4d": 10, "the rest": 7}, "states_at_the_fermi_level_per_eV_per_atom_of_its_element": {"W 5d": 0.5, "Ir 5d": 0.54, "Pd 4d": 0.45}}, "ground_state": {"method": "r²SCAN", "program": "our DFT code", "energy_above_hull_meV_per_atom": 72, "magnetic_order": "none"}, "notes_on_the_results": {"notes": ["Within 1.5 eV of the Fermi level the density of states, per eV and atom and averaged over about 0.1 eV, is highest (1.12) at +1.45 eV. Within 1.5 eV of the Fermi level it is lowest (0.42) at −0.95 eV."]}, "run_times": {"this_property": ["Our DFT code, r²SCAN single point with density of states (8 atoms, 8×8×8 k-mesh, 2,940-point k-mesh for the density of states): 42 s on 16 vCPUs (AMD EPYC)."]}}